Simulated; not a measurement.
{"formula": "AgAuAl", "space_group": "I4mm", "property": "electric field gradients and quadrupole couplings", "method": {"name": "r²SCAN", "program": "dft", "known_error": "These runs use's own PAW data, which differ from the ground state's."}, "notes": ["The gradients are for atoms at rest. Vzz is the tensor's principal value of largest size. A coupling is the size of eQVzz/h, for the isotope's tabulated quadrupole moment Q (Stone, IAEA, INDC(NDS)-0833, 2021).", "Spin–orbit coupling is left out, which can move the gradients at and beside Au. In our tests it moved some heavy elements' by next to nothing, and Bi's in Bi₂Se₃ by over half."], "caution": "Some of these results are doubtful; see the notes after them.", "structure": {"cell": {"a": 3.315, "c": 8.955}, "sites": [["Ag", "2a", 0, 0, 0], ["Au", "2a", 0, 0, 0.3137], ["Al", "2a", 0, 0, 0.6676]], "relaxed_in": "r²SCAN", "starting_structure": "a calculated one from the Alexandria database"}, "values": {"sites": {"Ag": {"Vzz_1e21_V_per_m2": -5.23, "asymmetry": 0.0}, "Au": {"Vzz_1e21_V_per_m2": -14.2, "asymmetry": 0.0, "Vzz_axis": "along c (towards a neighbouring Ag)", "isotope": "197Au", "quadrupole_coupling_size_MHz": 188, "highest_NQR_line_MHz": 94.1}, "Al": {"Vzz_1e21_V_per_m2": -0.15, "asymmetry": 0.0, "isotope": "27Al", "quadrupole_coupling_size_MHz": 0.528, "highest_NQR_line_MHz": 0.158}}}, "ground_state": {"method": "r²SCAN", "program": "dft", "energy_above_hull_meV_per_atom": 78, "magnetic_order": "none"}, "notes_on_the_results": {"notes": ["By Löwdin's projections in the DFT code, Au's d orbitals hold 9.65 electrons, and dxy + dx²−y² − (dxz + dyz)/2 − dz² is −0.01, with z along the axis of Vzz. These counts move charge from anions to cations, so they compare only between sites with like neighbours, and to about 0.03 electron. A positive imbalance makes Vzz more positive, but uneven p orbitals, which aren't counted, often outweigh it.", "The gradient at Au is less sure than the known error says. Those of linear gold(I) were 11 to 38% too small, and those of square-planar gold(III) up to 1.9 mm/s off, most of all where the measured one is near zero.", "At Ag and Al, a coarser mesh of k-points may change the gradient by up to a quarter, or by 0.04 × 10²¹ V/m² where it is small."]}, "run_times": {"this_property": ["r²SCAN single point with electric field gradients (3 atoms, 21,952 k-points): 52 s on 4 vCPUs (Intel Xeon).", "r²SCAN single point with electric field gradients on a coarser k-mesh as a check (3 atoms, 7,776 k-points): 19 s on 4 vCPUs (Intel Xeon).", "r²SCAN single point (3 atoms, 4,000 k-points): 28 s on 4 vCPUs (Intel Xeon).", "Together these used 6.6 vCPU-minutes."]}}